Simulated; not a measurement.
{"series": "Core levels after a step on Ge(100)-(2×1), with one OH and one H on each dimer, and every OH on the same side of the row: HfL₄ binds at O–H and loses L as HL", "what_changes": "the ligand L", "about": "These values are gathered from the members' own records, and the series may have further members that aren't given here. A pair of members is compared in the methods that have both. The methods disagree on it if two put it in opposite orders, each by more than any stated margin, and it's otherwise too close to tell if one is within that margin. Signs are counted likewise. A percentage is null where the mean size is within the margin. Agreement between methods doesn't show that they're right.", "quantities": [{"quantity": "Hf 4f7/2 binding energy from the clean face's vacuum level, in eV", "methods_and_checks": ["Plane-wave PAW DFT in VASP 6.6.1, as the difference of total energies with and without a core hole, corrected on a surface for the hole's periodic images. Each functional takes the same structure, which r²SCAN+rVV10 in our DFT code relaxed, mostly from a learned potential's proposal. Each element's binding energies are tied to one measured line, so the functionals' agreement on their size shows little, and it's their changes between members that test them. The runs have a frozen core, and on our test molecules r²SCAN's 2p shifts of Al, Si, P and S were on average 6 to 7% larger than all-electron PySCF's, by up to 0.6 eV, and some metals' were off by as large a share or more. A small shift whose initial- and final-state parts nearly cancel can be off by a larger one. A member with unlike atoms of an element gives the sort that its note names. Unless the quantity names an element, that atom can be of another element from one member to the next, as the one that binds comes first. Outside metals each face has its own zero, its vacuum level, so a change of binding energy between faces includes that of their potentials, and spectra wouldn't show it as it stands. Members can differ in their site and coverage, and their own records have the known errors."], "members": [{"member": "Cl", "note": "4f7/2 of Hf in Cl3Hf, bonded to 3 Cl, and to 2 O of the surface; its own record has a doubt; its sort is unchecked against measurements. Its energy was slow to settle, probably as electrons drifted into a level that the hole pulls down, so every functional's value may include some or all of that transfer.", "r²SCAN": 21.4, "HSE06": 21.41, "PBEsol": 20.99}, {"member": "NEtMe", "note": "4f7/2 of Hf in C9H24HfN3, bonded to 3 N, and to O of the surface; its sort is unchecked against measurements", "r²SCAN": 19.96, "HSE06": 19.95, "PBEsol": 19.66}, {"member": "NMe₂", "note": "4f7/2 of Hf in C6H18HfN3, bonded to 3 N, and to O of the surface; its sort is unchecked against measurements", "r²SCAN": 19.9, "HSE06": 19.89, "PBEsol": 19.6}], "agreement": {"margin": 0.1, "all methods": {"on_each_member's_sign": {"agree": 3, "disagree": 0}, "on_each_pair's_order": {"agree": 2, "disagree": 0, "too_close_to_tell": 1}}, "HSE06 against r²SCAN": {"on_each_member's_sign": {"agree": 3, "disagree": 0}, "on_each_pair's_order": {"agree": 2, "disagree": 0, "too_close_to_tell": 1}, "mean_difference": -0.00333, "mean_absolute_difference_as_percent_of_the_mean_size": 0.0, "mean_absolute_difference_in_changes_between_members_as_percent_of_their_mean_size": 1.3}, "PBEsol against r²SCAN": {"on_each_member's_sign": {"agree": 3, "disagree": 0}, "on_each_pair's_order": {"agree": 2, "disagree": 0, "too_close_to_tell": 1}, "mean_difference": -0.337, "mean_absolute_difference_as_percent_of_the_mean_size": 1.6, "mean_absolute_difference_in_changes_between_members_as_percent_of_their_mean_size": 7.3}}}, {"quantity": "N 1s binding energy from the clean face's vacuum level, in eV", "methods_and_checks": ["Plane-wave PAW DFT in VASP 6.6.1, as the difference of total energies with and without a core hole, corrected on a surface for the hole's periodic images. Each functional takes the same structure, which r²SCAN+rVV10 in our DFT code relaxed, mostly from a learned potential's proposal. Each element's binding energies are tied to one measured line, so the functionals' agreement on their size shows little, and it's their changes between members that test them. The runs have a frozen core, and on our test molecules r²SCAN's 2p shifts of Al, Si, P and S were on average 6 to 7% larger than all-electron PySCF's, by up to 0.6 eV, and some metals' were off by as large a share or more. A small shift whose initial- and final-state parts nearly cancel can be off by a larger one. A member with unlike atoms of an element gives the sort that its note names. Unless the quantity names an element, that atom can be of another element from one member to the next, as the one that binds comes first. Outside metals each face has its own zero, its vacuum level, so a change of binding energy between faces includes that of their potentials, and spectra wouldn't show it as it stands. Members can differ in their site and coverage, and their own records have the known errors."], "members": [{"member": "NEtMe", "note": "1s of N in C9H24HfN3, bonded to 2 C and Hf; its sort is unchecked against measurements", "r²SCAN": 402.28, "HSE06": 402.31, "PBEsol": 402.43}, {"member": "NMe₂", "note": "1s of N in C6H18HfN3, bonded to 2 C and Hf; its sort is unchecked against measurements", "r²SCAN": 402.56, "HSE06": 402.62, "PBEsol": 402.71}], "agreement": {"margin": 0.1, "all methods": {"on_each_member's_sign": {"agree": 2, "disagree": 0}, "on_each_pair's_order": {"agree": 1, "disagree": 0}}, "HSE06 against r²SCAN": {"on_each_member's_sign": {"agree": 2, "disagree": 0}, "on_each_pair's_order": {"agree": 1, "disagree": 0}, "mean_difference": 0.045, "mean_absolute_difference_as_percent_of_the_mean_size": 0.0, "mean_absolute_difference_in_changes_between_members_as_percent_of_their_mean_size": 10.7}, "PBEsol against r²SCAN": {"on_each_member's_sign": {"agree": 2, "disagree": 0}, "on_each_pair's_order": {"agree": 1, "disagree": 0}, "mean_difference": 0.15, "mean_absolute_difference_as_percent_of_the_mean_size": 0.0, "mean_absolute_difference_in_changes_between_members_as_percent_of_their_mean_size": 0.0}}}, {"quantity": "C 1s binding energy from the clean face's vacuum level, in eV", "methods_and_checks": ["Plane-wave PAW DFT in VASP 6.6.1, as the difference of total energies with and without a core hole, corrected on a surface for the hole's periodic images. Each functional takes the same structure, which r²SCAN+rVV10 in our DFT code relaxed, mostly from a learned potential's proposal. Each element's binding energies are tied to one measured line, so the functionals' agreement on their size shows little, and it's their changes between members that test them. The runs have a frozen core, and on our test molecules r²SCAN's 2p shifts of Al, Si, P and S were on average 6 to 7% larger than all-electron PySCF's, by up to 0.6 eV, and some metals' were off by as large a share or more. A small shift whose initial- and final-state parts nearly cancel can be off by a larger one. A member with unlike atoms of an element gives the sort that its note names. Unless the quantity names an element, that atom can be of another element from one member to the next, as the one that binds comes first. Outside metals each face has its own zero, its vacuum level, so a change of binding energy between faces includes that of their potentials, and spectra wouldn't show it as it stands. Members can differ in their site and coverage, and their own records have the known errors."], "members": [{"member": "NEtMe", "note": "1s of C in C9H24HfN3, bonded to 3 H and N; its sort is unchecked against measurements", "r²SCAN": 290.45, "HSE06": 290.47, "PBEsol": 290.41}, {"member": "NMe₂", "note": "1s of C in C6H18HfN3, bonded to 3 H and N; its sort is unchecked against measurements", "r²SCAN": 290.27, "HSE06": 290.29, "PBEsol": 290.21}], "agreement": {"margin": 0.1, "all methods": {"on_each_member's_sign": {"agree": 2, "disagree": 0}, "on_each_pair's_order": {"agree": 1, "disagree": 0}}, "HSE06 against r²SCAN": {"on_each_member's_sign": {"agree": 2, "disagree": 0}, "on_each_pair's_order": {"agree": 1, "disagree": 0}, "mean_difference": 0.02, "mean_absolute_difference_as_percent_of_the_mean_size": 0.0, "mean_absolute_difference_in_changes_between_members_as_percent_of_their_mean_size": 0.0}, "PBEsol against r²SCAN": {"on_each_member's_sign": {"agree": 2, "disagree": 0}, "on_each_pair's_order": {"agree": 1, "disagree": 0}, "mean_difference": -0.05, "mean_absolute_difference_as_percent_of_the_mean_size": 0.0, "mean_absolute_difference_in_changes_between_members_as_percent_of_their_mean_size": 11.1}}}]}